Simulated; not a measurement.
{"formula": "Zr2FePdSb2", "space_group": "I-42d", "property": "piezoelectric response", "method": {"name": "r²SCAN, from the Berry phases and stresses of strained cells, the Born charges and the vibrations at Γ, at 0 K", "program": "dft", "known_error": "In our tests of r²SCAN on three crystals like wurtzite, d₃₃ was 2 to 20% from the measured one, and a soft crystal's coefficients, or those whose electrons' and atoms' parts largely cancel, can be much further off."}, "notes": ["The coefficients are the independent ones of one domain, in Voigt's notation, with x along a and y in the plane of a and b. e is for a held strain, and d for a free crystal. Both change sign in the inverted crystal.", "The values leave out spin–orbit coupling."], "caution": "The crystal's structure or ground state is in some doubt; see the notes after the results.", "structure": {"cell": {"a": 6.241, "c": 12.358}, "sites": [["Zr", "8d", 0.2376, 0.25, 0.125], ["Fe", "4a", 0, 0, 0], ["Pd", "4b", 0, 0, 0.5], ["Sb", "8d", 0.7644, 0.25, 0.125]], "relaxed_in": "r²SCAN", "starting_structure": "a calculated one from the Open Quantum Materials Database"}, "values": {"largest_longitudinal_e_C_per_m2": 0.67, "largest_longitudinal_d_pC_per_N": 5.2, "largest_shear_d_pC_per_N": 13.2, "size_of_hydrostatic_d_pC_per_N": 0.0, "largest_longitudinal_g_mV_m_per_N": 19.8, "largest_thickness_coupling_k2_percent": 0.8, "largest_shear_thickness_coupling_k2_percent": 2.4, "largest_clamped_film_e31f_C_per_m2": 0.91, "largest_harvesting_figure_GPa": 3.1, "e_C_per_m2": {"e14": 0.47, "e36": 0.82}, "d_pC_per_N": {"d14": 6.9, "d36": 13.2}, "elastic_constants_GPa": {"C11": 231, "C12": 94.0, "C13": 88.0, "C33": 243, "C44": 67.1, "C66": 62.1}}, "ground_state": {"method": "r²SCAN", "program": "dft", "energy_above_hull_meV_per_atom": 0, "magnetic_order": "none"}, "notes_on_the_results": {"notes": ["The longitudinal e is largest in size along (x, y, z) = (0.58, 0.58, 0.58), at +0.67 C/m². Of that, +0.19 comes from the electrons with the atoms held, and +0.48 from the atoms' shifts.", "A plate's most nearly longitudinal thickness vibration has a coupling k² of up to 0.8%, with the plate's normal along (x, y, z) = (0.58, 0.58, 0.57). Along it, the static permittivity with the cell held is 29.1, and the stiffness against stretching is 225 GPa. A shear thickness vibration's k² is up to 2.4%, with the normal along (x, y, z) = (0.72, 0.00, 0.69). Its motion is along (x, y, z) = (0.00, 1.00, 0.00), with an e of 0.64 C/m² in size and a stiffness at zero field of 64.5 GPa. The static permittivity along that normal is 29.4.", "In a film that its substrate holds in the plane, the transverse coefficient e₃₁,f, which is the charge on its faces for a stretch in the plane, is up to 0.91 C/m² in size, with the film's normal along (x, y, z) = (0.39, 0.39, 0.84). With that normal, e₃₁,f is −0.91 C/m² for a stretch along (x, y, z) = (0.71, −0.71, 0.00), against +0.07 for one across that. Of the −0.91, −0.23 comes from the electrons with the atoms held, and −0.68 from the atoms' shifts. The harvesting figure e₃₁,f²/ε is up to 3.1 GPa, with the normal along (x, y, z) = (0.40, 0.40, 0.83), where the film's relative permittivity is 30.3.", "In size, the largest longitudinal d is 5.2 pC/N, along (x, y, z) = (0.58, 0.58, 0.58). The largest voltage coefficient g of a plate with electrodes on its faces, which is d over the free crystal's permittivity, both along its normal, is 19.8 mV m/N, along (x, y, z) = (0.58, 0.58, 0.56). The largest shear coefficient of any cut is 13.2 pC/N in size, with the field along c, and the shear in the plane normal to the field. The crystal isn't polar, so an equal pressure on all sides gives no polarisation.", "The remaining notes are on the crystal's structure and ground state.", "Without spin–orbit coupling, a narrow gap in r²SCAN of a compound of Sb, Te, Hg or Tl can be too wide as well as too narrow."]}, "run_times": {"this_property": ["r²SCAN DFPT Γ-point phonons, permittivity and Born charges with their ground state (12 atoms, 5×5×5 k-mesh, further k-points of its own for the field's response): 99 s on 16 vCPUs (Intel Xeon).", "r²SCAN single point with Berry-phase polarisation, 3 runs (12 atoms, 6×6×6 k-mesh): 51 to 79 s each on 4 vCPUs (Intel Xeon), summing to 3.3 min.", "r²SCAN single point with Berry-phase polarisation, 2 runs (12 atoms, 6×6×6 k-mesh): 28 to 32 s each on 16 vCPUs (Intel Xeon).", "Together these used 56 vCPU-minutes."]}}